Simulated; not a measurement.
{"formula": "AlSiTe3", "space_group": "P-31m", "property": "Seebeck coefficient against doping and temperature", "of": {"carriers": "holes"}, "method": {"name": "Boltzmann equation at a constant relaxation time, on HSE06's bands with spin–orbit coupling, as our own script fitted them to its levels and r²SCAN's", "program": "The DFT code and BoltzTraP2 26.3.1", "known_error": "In our only tests with gaps over 1 eV in r²SCAN, on three oxides and TiCoSb, whose gaps reach 2.2 eV, it fell short of all 14 measured coefficients, typically by a third."}, "notes": ["BoltzTraP2 interpolated the bands from 303 k-points that symmetry leaves distinct, and misses further points near the edges by about 3 meV.", "Each mass is that of one parabolic band with as many holes and the same conductivity or Seebeck coefficient.", "The values without an axis are for grains of all orientations side by side.", "While one sign of carrier conducts, the coefficient depends on how the relaxation time changes with energy, and not on its length. The second set of values has scattering in proportion to the density of states, which in doped crystals missed measurements by more, nearly always falling short, and sometimes had the wrong sign.", "Doping only moves the Fermi level in the static crystal's bands, which is crude at 10²¹ per cm³. Phonon drag and polarons are left out, and whether the crystal can be so doped or so heated isn't calculated.", "The remaining notes are on the crystal's structure and ground state.", "The gap in r²SCAN+rVV10 is typically 20 to 30% too narrow, by our tests.", "With spin–orbit coupling a gap in r²SCAN+rVV10 is usually too narrow, so it needn't be nearer the real one than the gap without."], "caution": "Some of these results are doubtful; see the notes after them.", "values": {"net_doping_per_cm3": [1e+18, 1e+19, 1e+20, 1e+21], "seebeck_coefficient_microvolt_per_K": {"300 K": [419, 233, 119, 76], "600 K": [603, 409, 242, 126], "900 K": [706, 510, 321, 161]}, "seebeck_coefficient_with_scattering_by_density_of_states_microvolt_per_K": {"300 K": [338, 152, 8, -9], "600 K": [465, 269, 92, 2], "900 K": [556, 359, 170, 37]}, "seebeck_coefficient_by_axis_microvolt_per_K": {"a": {"300 K": [418, 232, 113, 63], "600 K": [590, 395, 227, 111], "900 K": [689, 493, 304, 147]}, "c": {"300 K": [440, 266, 267, 137], "600 K": [766, 570, 386, 187], "900 K": [810, 613, 415, 212]}}, "conductivity_over_relaxation_time_1e18_per_ohm_m_s": {"300 K": [0.082, 0.78, 5.7, 31], "600 K": [0.048, 0.47, 4.1, 27], "900 K": [0.032, 0.32, 3.0, 24]}, "conductivity_over_relaxation_time_by_axis_1e18_per_ohm_m_s": {"a": {"300 K": [0.12, 1.1, 8.3, 38], "600 K": [0.067, 0.65, 5.6, 32], "900 K": [0.041, 0.41, 3.9, 28]}, "c": {"300 K": [0.0072, 0.068, 0.62, 16], "600 K": [0.011, 0.11, 1.2, 16], "900 K": [0.014, 0.14, 1.4, 15]}}, "undoped_seebeck_coefficient_microvolt_per_K": {"900 K": -260}, "undoped_seebeck_coefficient_with_scattering_by_density_of_states_microvolt_per_K": {"900 K": -156}, "undoped_seebeck_coefficient_by_axis_microvolt_per_K": {"a": {"900 K": -222}, "c": {"900 K": -420}}, "undoped_conductivity_over_relaxation_time_1e18_per_ohm_m_s": {"900 K": 0.0012}, "undoped_conductivity_over_relaxation_time_by_axis_1e18_per_ohm_m_s": {"a": {"900 K": 0.0015}, "c": {"900 K": 0.00072}}, "undoped_carriers_of_each_sign_per_cm3": {"900 K": 1.4e+16}, "fermi_level_below_the_valence_band_top_eV": {"300 K": [-0.06, 0.01, 0.1, 0.23], "600 K": [-0.21, -0.09, 0.04, 0.2], "900 K": [-0.41, -0.23, -0.04, 0.17]}, "conductivity_mass_in_electron_masses": {"300 K": [0.34, 0.36, 0.49, 0.92], "600 K": [0.59, 0.6, 0.69, 1.0], "900 K": [0.87, 0.88, 0.93, 1.2]}, "seebeck_mass_in_electron_masses": {"300 K": [0.56, 0.59, 0.96, 2.6], "600 K": [1.2, 1.2, 1.5, 2.4], "900 K": [1.7, 1.8, 1.9, 2.3]}, "highest_power_factor_over_relaxation_time_1e10_W_per_m_K2_s": {"300 K": 18, "600 K": 43, "900 K": 61}, "doping_at_that_power_factor_per_cm3": {"300 K": 7e+20, "600 K": 9e+20, "900 K": 1e+21}, "seebeck_coefficient_at_that_power_factor_microvolt_per_K": {"300 K": 86, "600 K": 132, "900 K": 161}, "with_a_coefficient_of_at_least_100_microvolt_per_K": {"highest_power_factor_over_relaxation_time_1e10_W_per_m_K2_s": {"300 K": 16}, "doping_at_that_power_factor_per_cm3": {"300 K": 4e+20}, "seebeck_coefficient_at_that_power_factor_microvolt_per_K": {"300 K": 100}}, "gap_of_these_bands_eV": 1.47}, "structure": {"cell": {"a": 6.863, "c": 7.15}, "sites": [["Al", "2c", "1/3", "2/3", 0], ["Si", "2e", 0, 0, 0.1595], ["Te", "6k", 0.3541, 0, 0.2475]], "relaxed_in": "r²SCAN+rVV10", "starting_structure": "a calculated one from the Materials Project"}, "ground_state": {"method": "r²SCAN+rVV10", "program": "dft", "energy_above_hull_meV_per_atom": 0, "magnetic_order": "none"}, "notes_on_the_results": {"notes": ["The bands are r²SCAN's, corrected by a fit to HSE06's own levels at 37 k-points. Near the edges the fit misses a point that is left out of it by about 2 meV, on average.", "The bands have a gap of 1.47 eV, against a gap of 1.23 eV in r²SCAN with spin–orbit coupling.", "Within 0.3 eV of their top, the valence bands have maxima at A (one valley), at a point near k = (0.33, 0.33, 0.05) (2 valleys, 0.15 eV lower) and at a point near k = (0.3, 0.3, 0.1) (2 valleys, 0.25 eV lower). Here k is in the reciprocal axes of the conventional cell. Valleys with a barrier of under 15 meV between them count as one.", "The undoped values hang on the gap, and the coefficient above all on the assumption that electrons and holes have the same relaxation time. At 900 K they hold only for a perfect crystal, since a real one's defects can outnumber so few carriers. At 300 and 600 K the gap is too wide for the sums to give them.", "The highest power factor is sought among the dopings of 10¹⁷ to 10²¹ per cm³ that give the coefficient the carriers' own sign, and leave the Fermi level within 0.5 eV of the gap. At 900 K it is still rising at one of those limits. At 300 K its coefficient is under 100 μV/K in size, so the carriers' own conduction of heat would leave a poor thermoelectric."]}, "run_times": {"this_property": ["r²SCAN single point, 2 runs (10 atoms): 8 s (4×4×4 k-mesh) and 11 s (150 k-points) on 4 vCPUs (AMD EPYC).", "r²SCAN single point with band energies, 5 runs (10 atoms, 4×4×4 k-mesh): from 10 s (bands at 21 k-points) to 14 s (bands at 42 k-points) on 4 vCPUs (AMD EPYC), summing to 65 s.", "r²SCAN+SOC single point with band energies, 7 runs (10 atoms, 4×4×4 k-mesh): from 9 s (bands at 24 k-points) to 48 s (bands at 46 k-points) on 16 vCPUs, summing to 2.4 min.", "Gaussian-process model of a hybrid's correction to the bands, 3 runs: 2 s each on 4 vCPUs (AMD EPYC), summing to 6 s.", "HSE06+SOC single point with band energies, 3 runs (10 atoms, 3×3×3 k-mesh, light settings): from 97 s (bands at 9 k-points) to 3.0 min (bands at 12 k-points) on 16 vCPUs, summing to 6.5 min.", "BoltzTraP2, band interpolation and Boltzmann transport (10 atoms, 10 bands, 303 irreducible k-points): 12 s on 4 vCPUs (AMD EPYC).", "BoltzTraP2, band interpolation and search for valleys (10 atoms, 10 bands, 303 irreducible k-points): 10 s on 4 vCPUs (AMD EPYC).", "Together these used 2.5 vCPU-hours."]}}